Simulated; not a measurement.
{"series": "the step X• + H₂ → X–H + H (X is the site's own atom), at the dangling bonds in a stack of Al₂O₃ on GaN(0001)", "what_changes": "the site", "about": "These values are gathered from the members' own records, and the series may have further members that aren't given here. A pair of members is compared in the methods that have both. The methods disagree on it if two put it in opposite orders, each by more than any stated margin, and it's otherwise too close to tell if one is within that margin. Signs are counted likewise. A percentage is null where the mean size is within the margin. Agreement between methods doesn't show that they're right.", "quantities": [{"quantity": "the barrier from the start, in eV", "methods_and_checks": ["Plane-wave PAW DFT, with waves that fade out about a cutoff of 510 eV and end at 561, the one k-point (¼, ¼, ¼) and 0.01 eV of Gaussian smearing. A learned potential proposed each route, and r²SCAN and HSE06 each relaxed its ends and its elastic band, unless a member's note says otherwise. The other hybrids are single points on HSE06's path, and the other functionals on r²SCAN's. Each member has its own lowest route, so the partner atoms can differ, as well as what the series changes. A route has a start and an end. Each is this route's own local minimum, with the reactants or the products side by side, and their lowest form can lie well under it. A site alone was relaxed once from the clean stack's structure, with no search for lower forms. Against 10 measured activation energies of H₂'s reaction with dangling bonds and of the H's loss, with zero-point terms, HSE06 was 0.35 eV off on average (16% of their size). That missed our marks, but beat predicting no change between like cases. The others' mean misses were: HISS 0.36 eV (17%), r²SCAN 0.39 eV (18%). At the Si and Ge of a channel, its barriers counted from H₂ in the gas were on average 0.33 eV too low (21%), and its energies to free an H atom 0.48 eV too high (18%). Some of the measured barriers count from H₂ dissolved in the oxide, which could move that first error by 0.1 eV (6%) either way. Those are all in Si, SiGe, SiC or SiO₂, and no other material's, passivant's or step's energy was checked. On Al₂O₃ on GaN(0001): The disorder of so small a cell leaves a built-in field of about 0.9 V/nm in the film, in HSE06, which shifts its levels with depth. The Al₂O₃ has partly ordered, following the crystal, with its O in five planes, so it is no true glass, though its band edges are taken as the glass's."], "members": [{"member": "a dangling bond on N, backed by three Ga, at H166, 1.0 Å into the GaN from interface 2, the N face, (000-1), of GaN under Al₂O₃", "note": "In HSE06 and r²SCAN the start lies under 0.03 eV below the top, and so is hardly a minimum. In r²SCAN the top is that of the reactants' approach, and H286–H287 breaks between later images, so no rates are given. ", "HSE06": 0.0, "HISS": 0.02, "LC-ωPBE": 0.03, "r²SCAN": 0.0, "r²SCAN+rVV10": 0.0, "RPBE": 0.0}, {"member": "a dangling bond on N, backed by three Ga, at H168, 1.1 Å into the GaN from interface 2, the N face, (000-1), of GaN under Al₂O₃", "note": "In HSE06 and r²SCAN the start reacted as it relaxed, so it was relaxed again with N6–H286 held apart, at about a learned potential's distance. It is no minimum, and energies that count from it depend on that distance. In HSE06 and r²SCAN the H that is given off ends bonded to Al202, and not as a free atom. In HSE06 and r²SCAN the program warned that the band's barrier is doubtful. In HSE06 and r²SCAN no point of the path is higher than its start, which stands for the top.", "HSE06": 0.0, "HISS": 0.0, "LC-ωPBE": 0.0, "r²SCAN": 0.0, "r²SCAN+rVV10": 0.0, "RPBE": 0.0}], "agreement": {"margin": 0.05, "all methods": {"on_each_member's_sign": {"agree": 0, "disagree": 0, "too_close_to_tell": 2}, "on_each_pair's_order": {"agree": 0, "disagree": 0, "too_close_to_tell": 1}}, "HISS against HSE06": {"on_each_member's_sign": {"agree": 0, "disagree": 0, "too_close_to_tell": 2}, "on_each_pair's_order": {"agree": 0, "disagree": 0, "too_close_to_tell": 1}, "mean_difference": 0.01, "mean_absolute_difference_as_percent_of_the_mean_size": null, "mean_absolute_difference_in_changes_between_members_as_percent_of_their_mean_size": null}, "LC-ωPBE against HSE06": {"on_each_member's_sign": {"agree": 0, "disagree": 0, "too_close_to_tell": 2}, "on_each_pair's_order": {"agree": 0, "disagree": 0, "too_close_to_tell": 1}, "mean_difference": 0.015, "mean_absolute_difference_as_percent_of_the_mean_size": null, "mean_absolute_difference_in_changes_between_members_as_percent_of_their_mean_size": null}, "r²SCAN against HSE06": {"on_each_member's_sign": {"agree": 0, "disagree": 0, "too_close_to_tell": 2}, "on_each_pair's_order": {"agree": 0, "disagree": 0, "too_close_to_tell": 1}, "mean_difference": 0.0, "mean_absolute_difference_as_percent_of_the_mean_size": null, "mean_absolute_difference_in_changes_between_members_as_percent_of_their_mean_size": null}, "r²SCAN+rVV10 against HSE06": {"on_each_member's_sign": {"agree": 0, "disagree": 0, "too_close_to_tell": 2}, "on_each_pair's_order": {"agree": 0, "disagree": 0, "too_close_to_tell": 1}, "mean_difference": 0.0, "mean_absolute_difference_as_percent_of_the_mean_size": null, "mean_absolute_difference_in_changes_between_members_as_percent_of_their_mean_size": null}, "RPBE against HSE06": {"on_each_member's_sign": {"agree": 0, "disagree": 0, "too_close_to_tell": 2}, "on_each_pair's_order": {"agree": 0, "disagree": 0, "too_close_to_tell": 1}, "mean_difference": 0.0, "mean_absolute_difference_as_percent_of_the_mean_size": null, "mean_absolute_difference_in_changes_between_members_as_percent_of_their_mean_size": null}}}, {"quantity": "the reverse barrier, in eV", "methods_and_checks": ["Plane-wave PAW DFT, with waves that fade out about a cutoff of 510 eV and end at 561, the one k-point (¼, ¼, ¼) and 0.01 eV of Gaussian smearing. A learned potential proposed each route, and r²SCAN and HSE06 each relaxed its ends and its elastic band, unless a member's note says otherwise. The other hybrids are single points on HSE06's path, and the other functionals on r²SCAN's. Each member has its own lowest route, so the partner atoms can differ, as well as what the series changes. A route has a start and an end. Each is this route's own local minimum, with the reactants or the products side by side, and their lowest form can lie well under it. A site alone was relaxed once from the clean stack's structure, with no search for lower forms. Against 10 measured activation energies of H₂'s reaction with dangling bonds and of the H's loss, with zero-point terms, HSE06 was 0.35 eV off on average (16% of their size). That missed our marks, but beat predicting no change between like cases. The others' mean misses were: HISS 0.36 eV (17%), r²SCAN 0.39 eV (18%). At the Si and Ge of a channel, its barriers counted from H₂ in the gas were on average 0.33 eV too low (21%), and its energies to free an H atom 0.48 eV too high (18%). Some of the measured barriers count from H₂ dissolved in the oxide, which could move that first error by 0.1 eV (6%) either way. Those are all in Si, SiGe, SiC or SiO₂, and no other material's, passivant's or step's energy was checked. On Al₂O₃ on GaN(0001): The disorder of so small a cell leaves a built-in field of about 0.9 V/nm in the film, in HSE06, which shifts its levels with depth. The Al₂O₃ has partly ordered, following the crystal, with its O in five planes, so it is no true glass, though its band edges are taken as the glass's."], "members": [{"member": "a dangling bond on N, backed by three Ga, at H166, 1.0 Å into the GaN from interface 2, the N face, (000-1), of GaN under Al₂O₃", "note": "In HSE06 and r²SCAN the start lies under 0.03 eV below the top, and so is hardly a minimum. In r²SCAN the top is that of the reactants' approach, and H286–H287 breaks between later images, so no rates are given. ", "HSE06": 0.55, "HISS": 0.52, "LC-ωPBE": 0.65, "r²SCAN": 0.48, "r²SCAN+rVV10": 0.5, "RPBE": 0.48}, {"member": "a dangling bond on N, backed by three Ga, at H168, 1.1 Å into the GaN from interface 2, the N face, (000-1), of GaN under Al₂O₃", "note": "In HSE06 and r²SCAN the start reacted as it relaxed, so it was relaxed again with N6–H286 held apart, at about a learned potential's distance. It is no minimum, and energies that count from it depend on that distance. In HSE06 and r²SCAN the H that is given off ends bonded to Al202, and not as a free atom. In HSE06 and r²SCAN the program warned that the band's barrier is doubtful. In HSE06 and r²SCAN no point of the path is higher than its start, which stands for the top.", "HSE06": 0.84, "HISS": 0.74, "LC-ωPBE": 0.88, "r²SCAN": 0.76, "r²SCAN+rVV10": 0.77, "RPBE": 0.79}], "agreement": {"margin": 0.05, "all methods": {"on_each_member's_sign": {"agree": 2, "disagree": 0}, "on_each_pair's_order": {"agree": 1, "disagree": 0}}, "HISS against HSE06": {"on_each_member's_sign": {"agree": 2, "disagree": 0}, "on_each_pair's_order": {"agree": 1, "disagree": 0}, "mean_difference": -0.065, "mean_absolute_difference_as_percent_of_the_mean_size": 9.4, "mean_absolute_difference_in_changes_between_members_as_percent_of_their_mean_size": 24.1}, "LC-ωPBE against HSE06": {"on_each_member's_sign": {"agree": 2, "disagree": 0}, "on_each_pair's_order": {"agree": 1, "disagree": 0}, "mean_difference": 0.07, "mean_absolute_difference_as_percent_of_the_mean_size": 10.1, "mean_absolute_difference_in_changes_between_members_as_percent_of_their_mean_size": 20.7}, "r²SCAN against HSE06": {"on_each_member's_sign": {"agree": 2, "disagree": 0}, "on_each_pair's_order": {"agree": 1, "disagree": 0}, "mean_difference": -0.075, "mean_absolute_difference_as_percent_of_the_mean_size": 10.8, "mean_absolute_difference_in_changes_between_members_as_percent_of_their_mean_size": 3.4}, "r²SCAN+rVV10 against HSE06": {"on_each_member's_sign": {"agree": 2, "disagree": 0}, "on_each_pair's_order": {"agree": 1, "disagree": 0}, "mean_difference": -0.06, "mean_absolute_difference_as_percent_of_the_mean_size": 8.6, "mean_absolute_difference_in_changes_between_members_as_percent_of_their_mean_size": 6.9}, "RPBE against HSE06": {"on_each_member's_sign": {"agree": 2, "disagree": 0}, "on_each_pair's_order": {"agree": 1, "disagree": 0}, "mean_difference": -0.06, "mean_absolute_difference_as_percent_of_the_mean_size": 8.6, "mean_absolute_difference_in_changes_between_members_as_percent_of_their_mean_size": 6.9}}}, {"quantity": "the reaction energy, in eV", "methods_and_checks": ["Plane-wave PAW DFT, with waves that fade out about a cutoff of 510 eV and end at 561, the one k-point (¼, ¼, ¼) and 0.01 eV of Gaussian smearing. A learned potential proposed each route, and r²SCAN and HSE06 each relaxed its ends and its elastic band, unless a member's note says otherwise. The other hybrids are single points on HSE06's path, and the other functionals on r²SCAN's. Each member has its own lowest route, so the partner atoms can differ, as well as what the series changes. A route has a start and an end. Each is this route's own local minimum, with the reactants or the products side by side, and their lowest form can lie well under it. A site alone was relaxed once from the clean stack's structure, with no search for lower forms. Against 10 measured activation energies of H₂'s reaction with dangling bonds and of the H's loss, with zero-point terms, HSE06 was 0.35 eV off on average (16% of their size). That missed our marks, but beat predicting no change between like cases. The others' mean misses were: HISS 0.36 eV (17%), r²SCAN 0.39 eV (18%). At the Si and Ge of a channel, its barriers counted from H₂ in the gas were on average 0.33 eV too low (21%), and its energies to free an H atom 0.48 eV too high (18%). Some of the measured barriers count from H₂ dissolved in the oxide, which could move that first error by 0.1 eV (6%) either way. Those are all in Si, SiGe, SiC or SiO₂, and no other material's, passivant's or step's energy was checked. On Al₂O₃ on GaN(0001): The disorder of so small a cell leaves a built-in field of about 0.9 V/nm in the film, in HSE06, which shifts its levels with depth. The Al₂O₃ has partly ordered, following the crystal, with its O in five planes, so it is no true glass, though its band edges are taken as the glass's."], "members": [{"member": "a dangling bond on N, backed by three Ga, at H166, 1.0 Å into the GaN from interface 2, the N face, (000-1), of GaN under Al₂O₃", "note": "In HSE06 and r²SCAN the start lies under 0.03 eV below the top, and so is hardly a minimum. In r²SCAN the top is that of the reactants' approach, and H286–H287 breaks between later images, so no rates are given. ", "HSE06": -0.55, "HISS": -0.49, "LC-ωPBE": -0.63, "r²SCAN": -0.48, "r²SCAN+rVV10": -0.5, "RPBE": -0.48}, {"member": "a dangling bond on N, backed by three Ga, at H168, 1.1 Å into the GaN from interface 2, the N face, (000-1), of GaN under Al₂O₃", "note": "In HSE06 and r²SCAN the start reacted as it relaxed, so it was relaxed again with N6–H286 held apart, at about a learned potential's distance. It is no minimum, and energies that count from it depend on that distance. In HSE06 and r²SCAN the H that is given off ends bonded to Al202, and not as a free atom. In HSE06 and r²SCAN the program warned that the band's barrier is doubtful. In HSE06 and r²SCAN no point of the path is higher than its start, which stands for the top.", "HSE06": -0.84, "HISS": -0.74, "LC-ωPBE": -0.88, "r²SCAN": -0.76, "r²SCAN+rVV10": -0.77, "RPBE": -0.79}], "agreement": {"margin": 0.05, "all methods": {"on_each_member's_sign": {"agree": 2, "disagree": 0}, "on_each_pair's_order": {"agree": 1, "disagree": 0}}, "HISS against HSE06": {"on_each_member's_sign": {"agree": 2, "disagree": 0}, "on_each_pair's_order": {"agree": 1, "disagree": 0}, "mean_difference": 0.08, "mean_absolute_difference_as_percent_of_the_mean_size": 11.5, "mean_absolute_difference_in_changes_between_members_as_percent_of_their_mean_size": 13.8}, "LC-ωPBE against HSE06": {"on_each_member's_sign": {"agree": 2, "disagree": 0}, "on_each_pair's_order": {"agree": 1, "disagree": 0}, "mean_difference": -0.06, "mean_absolute_difference_as_percent_of_the_mean_size": 8.6, "mean_absolute_difference_in_changes_between_members_as_percent_of_their_mean_size": 13.8}, "r²SCAN against HSE06": {"on_each_member's_sign": {"agree": 2, "disagree": 0}, "on_each_pair's_order": {"agree": 1, "disagree": 0}, "mean_difference": 0.075, "mean_absolute_difference_as_percent_of_the_mean_size": 10.8, "mean_absolute_difference_in_changes_between_members_as_percent_of_their_mean_size": 3.4}, "r²SCAN+rVV10 against HSE06": {"on_each_member's_sign": {"agree": 2, "disagree": 0}, "on_each_pair's_order": {"agree": 1, "disagree": 0}, "mean_difference": 0.06, "mean_absolute_difference_as_percent_of_the_mean_size": 8.6, "mean_absolute_difference_in_changes_between_members_as_percent_of_their_mean_size": 6.9}, "RPBE against HSE06": {"on_each_member's_sign": {"agree": 2, "disagree": 0}, "on_each_pair's_order": {"agree": 1, "disagree": 0}, "mean_difference": 0.06, "mean_absolute_difference_as_percent_of_the_mean_size": 8.6, "mean_absolute_difference_in_changes_between_members_as_percent_of_their_mean_size": 6.9}}}, {"quantity": "the top's height over the separated reactants, with the site neutral, any molecule in the gas and any carrier at the band edge of GaN, in eV", "methods_and_checks": ["Plane-wave PAW DFT, with waves that fade out about a cutoff of 510 eV and end at 561, the one k-point (¼, ¼, ¼) and 0.01 eV of Gaussian smearing. A learned potential proposed each route, and r²SCAN and HSE06 each relaxed its ends and its elastic band, unless a member's note says otherwise. The other hybrids are single points on HSE06's path, and the other functionals on r²SCAN's. Each member has its own lowest route, so the partner atoms can differ, as well as what the series changes. A route has a start and an end. Each is this route's own local minimum, with the reactants or the products side by side, and their lowest form can lie well under it. A site alone was relaxed once from the clean stack's structure, with no search for lower forms. Against 10 measured activation energies of H₂'s reaction with dangling bonds and of the H's loss, with zero-point terms, HSE06 was 0.35 eV off on average (16% of their size). That missed our marks, but beat predicting no change between like cases. The others' mean misses were: HISS 0.36 eV (17%), r²SCAN 0.39 eV (18%). At the Si and Ge of a channel, its barriers counted from H₂ in the gas were on average 0.33 eV too low (21%), and its energies to free an H atom 0.48 eV too high (18%). Some of the measured barriers count from H₂ dissolved in the oxide, which could move that first error by 0.1 eV (6%) either way. Those are all in Si, SiGe, SiC or SiO₂, and no other material's, passivant's or step's energy was checked. On Al₂O₃ on GaN(0001): The disorder of so small a cell leaves a built-in field of about 0.9 V/nm in the film, in HSE06, which shifts its levels with depth. The Al₂O₃ has partly ordered, following the crystal, with its O in five planes, so it is no true glass, though its band edges are taken as the glass's."], "members": [{"member": "a dangling bond on N, backed by three Ga, at H166, 1.0 Å into the GaN from interface 2, the N face, (000-1), of GaN under Al₂O₃", "note": "In HSE06 and r²SCAN the start lies under 0.03 eV below the top, and so is hardly a minimum. In r²SCAN the top is that of the reactants' approach, and H286–H287 breaks between later images, so no rates are given. ", "HSE06": 0.56, "HISS": 0.52, "LC-ωPBE": 0.57, "r²SCAN": 0.48, "r²SCAN+rVV10": 0.35, "RPBE": 0.9}, {"member": "a dangling bond on N, backed by three Ga, at H168, 1.1 Å into the GaN from interface 2, the N face, (000-1), of GaN under Al₂O₃", "note": "In HSE06 and r²SCAN the start reacted as it relaxed, so it was relaxed again with N6–H286 held apart, at about a learned potential's distance. It is no minimum, and energies that count from it depend on that distance. In HSE06 and r²SCAN the H that is given off ends bonded to Al202, and not as a free atom. In HSE06 and r²SCAN the program warned that the band's barrier is doubtful. In HSE06 and r²SCAN no point of the path is higher than its start, which stands for the top.", "HSE06": 0.68, "HISS": 0.63, "LC-ωPBE": 0.71, "r²SCAN": 0.6, "r²SCAN+rVV10": 0.48, "RPBE": 1.05}], "agreement": {"margin": 0.05, "all methods": {"on_each_member's_sign": {"agree": 2, "disagree": 0}, "on_each_pair's_order": {"agree": 1, "disagree": 0}}, "HISS against HSE06": {"on_each_member's_sign": {"agree": 2, "disagree": 0}, "on_each_pair's_order": {"agree": 1, "disagree": 0}, "mean_difference": -0.045, "mean_absolute_difference_as_percent_of_the_mean_size": 7.3, "mean_absolute_difference_in_changes_between_members_as_percent_of_their_mean_size": 8.3}, "LC-ωPBE against HSE06": {"on_each_member's_sign": {"agree": 2, "disagree": 0}, "on_each_pair's_order": {"agree": 1, "disagree": 0}, "mean_difference": 0.02, "mean_absolute_difference_as_percent_of_the_mean_size": 3.2, "mean_absolute_difference_in_changes_between_members_as_percent_of_their_mean_size": 16.7}, "r²SCAN against HSE06": {"on_each_member's_sign": {"agree": 2, "disagree": 0}, "on_each_pair's_order": {"agree": 1, "disagree": 0}, "mean_difference": -0.08, "mean_absolute_difference_as_percent_of_the_mean_size": 12.9, "mean_absolute_difference_in_changes_between_members_as_percent_of_their_mean_size": 0.0}, "r²SCAN+rVV10 against HSE06": {"on_each_member's_sign": {"agree": 2, "disagree": 0}, "on_each_pair's_order": {"agree": 1, "disagree": 0}, "mean_difference": -0.205, "mean_absolute_difference_as_percent_of_the_mean_size": 33.1, "mean_absolute_difference_in_changes_between_members_as_percent_of_their_mean_size": 8.3}, "RPBE against HSE06": {"on_each_member's_sign": {"agree": 2, "disagree": 0}, "on_each_pair's_order": {"agree": 1, "disagree": 0}, "mean_difference": 0.355, "mean_absolute_difference_as_percent_of_the_mean_size": 57.3, "mean_absolute_difference_in_changes_between_members_as_percent_of_their_mean_size": 25.0}}}, {"quantity": "the reaction energy between the separated reactants and products, in eV", "methods_and_checks": ["Plane-wave PAW DFT, with waves that fade out about a cutoff of 510 eV and end at 561, the one k-point (¼, ¼, ¼) and 0.01 eV of Gaussian smearing. A learned potential proposed each route, and r²SCAN and HSE06 each relaxed its ends and its elastic band, unless a member's note says otherwise. The other hybrids are single points on HSE06's path, and the other functionals on r²SCAN's. Each member has its own lowest route, so the partner atoms can differ, as well as what the series changes. A route has a start and an end. Each is this route's own local minimum, with the reactants or the products side by side, and their lowest form can lie well under it. A site alone was relaxed once from the clean stack's structure, with no search for lower forms. Against 10 measured activation energies of H₂'s reaction with dangling bonds and of the H's loss, with zero-point terms, HSE06 was 0.35 eV off on average (16% of their size). That missed our marks, but beat predicting no change between like cases. The others' mean misses were: HISS 0.36 eV (17%), r²SCAN 0.39 eV (18%). At the Si and Ge of a channel, its barriers counted from H₂ in the gas were on average 0.33 eV too low (21%), and its energies to free an H atom 0.48 eV too high (18%). Some of the measured barriers count from H₂ dissolved in the oxide, which could move that first error by 0.1 eV (6%) either way. Those are all in Si, SiGe, SiC or SiO₂, and no other material's, passivant's or step's energy was checked. On Al₂O₃ on GaN(0001): The disorder of so small a cell leaves a built-in field of about 0.9 V/nm in the film, in HSE06, which shifts its levels with depth. The Al₂O₃ has partly ordered, following the crystal, with its O in five planes, so it is no true glass, though its band edges are taken as the glass's."], "members": [{"member": "a dangling bond on N, backed by three Ga, at H166, 1.0 Å into the GaN from interface 2, the N face, (000-1), of GaN under Al₂O₃", "note": "In HSE06 and r²SCAN the start lies under 0.03 eV below the top, and so is hardly a minimum. In r²SCAN the top is that of the reactants' approach, and H286–H287 breaks between later images, so no rates are given. ", "HSE06": -0.28, "HISS": -0.3, "LC-ωPBE": -0.36, "r²SCAN": -0.08, "r²SCAN+rVV10": -0.14, "RPBE": 0.01}, {"member": "a dangling bond on N, backed by three Ga, at H168, 1.1 Å into the GaN from interface 2, the N face, (000-1), of GaN under Al₂O₃", "note": "In HSE06 and r²SCAN the start reacted as it relaxed, so it was relaxed again with N6–H286 held apart, at about a learned potential's distance. It is no minimum, and energies that count from it depend on that distance. In HSE06 and r²SCAN the H that is given off ends bonded to Al202, and not as a free atom. In HSE06 and r²SCAN the program warned that the band's barrier is doubtful. In HSE06 and r²SCAN no point of the path is higher than its start, which stands for the top.", "HSE06": -0.32, "HISS": -0.34, "LC-ωPBE": -0.4, "r²SCAN": -0.12, "r²SCAN+rVV10": -0.17, "RPBE": -0.02}], "agreement": {"margin": 0.05, "all methods": {"on_each_member's_sign": {"agree": 0, "disagree": 0, "too_close_to_tell": 2}, "on_each_pair's_order": {"agree": 0, "disagree": 0, "too_close_to_tell": 1}}, "HISS against HSE06": {"on_each_member's_sign": {"agree": 2, "disagree": 0}, "on_each_pair's_order": {"agree": 0, "disagree": 0, "too_close_to_tell": 1}, "mean_difference": -0.02, "mean_absolute_difference_as_percent_of_the_mean_size": 6.7, "mean_absolute_difference_in_changes_between_members_as_percent_of_their_mean_size": null}, "LC-ωPBE against HSE06": {"on_each_member's_sign": {"agree": 2, "disagree": 0}, "on_each_pair's_order": {"agree": 0, "disagree": 0, "too_close_to_tell": 1}, "mean_difference": -0.08, "mean_absolute_difference_as_percent_of_the_mean_size": 26.7, "mean_absolute_difference_in_changes_between_members_as_percent_of_their_mean_size": null}, "r²SCAN against HSE06": {"on_each_member's_sign": {"agree": 2, "disagree": 0}, "on_each_pair's_order": {"agree": 0, "disagree": 0, "too_close_to_tell": 1}, "mean_difference": 0.2, "mean_absolute_difference_as_percent_of_the_mean_size": 66.7, "mean_absolute_difference_in_changes_between_members_as_percent_of_their_mean_size": null}, "r²SCAN+rVV10 against HSE06": {"on_each_member's_sign": {"agree": 2, "disagree": 0}, "on_each_pair's_order": {"agree": 0, "disagree": 0, "too_close_to_tell": 1}, "mean_difference": 0.145, "mean_absolute_difference_as_percent_of_the_mean_size": 48.3, "mean_absolute_difference_in_changes_between_members_as_percent_of_their_mean_size": null}, "RPBE against HSE06": {"on_each_member's_sign": {"agree": 0, "disagree": 0, "too_close_to_tell": 2}, "on_each_pair's_order": {"agree": 0, "disagree": 0, "too_close_to_tell": 1}, "mean_difference": 0.295, "mean_absolute_difference_as_percent_of_the_mean_size": 98.3, "mean_absolute_difference_in_changes_between_members_as_percent_of_their_mean_size": null}}}]}